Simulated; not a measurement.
{"formula": "Na2S2O6", "space_group": "P-31m", "property": "electric field gradients and quadrupole couplings", "method": {"name": "r²SCAN", "program": "dft", "known_error": "In our tests on 74 crystals, 83 quadrupole couplings of various elements lay typically 10% from the measured ones, and within 25% four times in five, though small ones can be far off."}, "notes": ["The gradients are for atoms at rest. Vzz is the tensor's principal value of largest size. A coupling is the size of eQVzz/h, for the isotope's tabulated quadrupole moment Q (Stone, IAEA, INDC(NDS)-0833, 2021).", "The remaining notes are on the crystal's structure and ground state.", "The gap in r²SCAN is typically 20 to 30% too narrow, by our tests."], "caution": "The crystal's structure or ground state is in some doubt; see the notes after the results.", "structure": {"cell": {"a": 5.308, "c": 5.599}, "sites": [["Na", "2c", "1/3", "2/3", 0], ["S", "2e", 0, 0, 0.3071], ["O", "6k", 0.2662, 0, 0.2411]], "relaxed_in": "r²SCAN", "starting_structure": "a calculated one from the Alexandria database"}, "values": {"sites": {"Na": {"Vzz_1e21_V_per_m2": -0.47, "asymmetry": 0.0, "Vzz_axis": "along c", "isotope": "23Na", "quadrupole_coupling_size_MHz": 1.18, "highest_NQR_line_MHz": 0.591}, "S": {"Vzz_1e21_V_per_m2": -1.06, "asymmetry": 0.0, "isotope": "33S", "quadrupole_coupling_size_MHz": 1.78, "highest_NQR_line_MHz": 0.892}, "O": {"Vzz_1e21_V_per_m2": 12.7, "asymmetry": 0.23, "isotope": "17O", "quadrupole_coupling_size_MHz": 7.85, "highest_NQR_line_MHz": 2.33}}}, "ground_state": {"method": "r²SCAN", "program": "dft", "energy_above_hull_meV_per_atom": 61, "magnetic_order": "none"}, "notes_on_the_results": {"notes": ["The remaining notes are on the crystal's structure and ground state.", "Learned potentials relaxed some other structures of this formula and put them higher, and DFT didn't calculate them, so one may still be lower."]}, "run_times": {"this_property": ["r²SCAN single point with electric field gradients (10 atoms, 7×7×7 k-mesh): 9 s on 4 vCPUs (Intel Xeon)."]}}